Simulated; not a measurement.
{"formula": "MoCoRh2", "space_group": "Cmcm", "property": "magnetic ground state among collinear orders", "method": {"name": "r²SCAN", "program": "dft", "known_error": "On metals of V to Ni other than oxides and halides in our tests, it told rightly whether a magnet has a net moment or is an antiferromagnet in 82 of 96, made strong magnets' net moments 14% too large on average, and gave moments to 13 of 22 that have no magnetic order. Its competing phases and elements may have used any of our builds. Put on one zero, their energies agreed within 0.13 meV per atom in nine of ten, but about one magnetic run in fifty ended in another state."}, "notes": ["The moments are spins alone, and a site's is that within a sphere whose radius is about 0.4 of its atom's shortest bond.", "r²SCAN puts the magnetic metals Cr, Fe and Co too low in energy beside many of their compounds, so one that has been made can seem unstable, most of all where that element is among its competing phases.", "Plain r²SCAN's moments in the antiferromagnetic metals that we tested were about right where the measured ones are large, but 1 to 2 μB too high where those are about 2 μB or less. Plain r²SCAN also gives moments, small or large, to many metals that have no magnetic order."], "caution": "Some of these results are doubtful; see the notes after them.", "values": {"magnetic_order": "antiferromagnetic", "kind_of_order_is_decided_in_this_method": true, "net_moment_μB_per_formula_unit": 0.0, "site_moments_μB": {"Co": [1.72, -1.72], "Rh": [0.1, -0.1]}, "list_of_orders": [{"order": "the ground state's order (spins opposed in all of the Co–Co pairs at 3.72 Å and none at 3.79 Å)", "energy_meV_per_magnetic_atom": -8.2}, {"order": "parallel spins", "energy_meV_per_magnetic_atom": 0}, {"order": "spins opposed in none of the Co–Co pairs at 3.72 Å and all at 3.79 Å", "energy_meV_per_magnetic_atom": 3.8}, {"order": "spins opposed in none of the Co–Co pairs at 3.72 Å and half at 3.79 Å", "energy_meV_per_magnetic_atom": 27}]}, "structure": {"cell": {"a": 5.379, "b": 9.275, "c": 4.288}, "sites": [["Mo", "4c", 0, 0.1707, 0.25], ["Co", "4c", 0, 0.6651, 0.25], ["Rh", "8g", 0.2466, 0.411, 0.25]], "relaxed_in": "r²SCAN", "starting_structure": "a calculated one from the Open Quantum Materials Database"}, "ground_state": {"method": "r²SCAN", "program": "dft", "energy_above_hull_meV_per_atom": 37}, "notes_on_the_results": {"notes": ["By their coarse meshes of k-points, the list's energies can be several meV off.", "Spins are opposed in all of the Co–Co pairs at 3.74 Å and in none at 3.78 Å. The spins form alternating (101) layers, 1.7 Å apart.", "This is the lowest state found from ten collinear starts. The list's distances and energies, per Co, are from rougher runs with fewer k-points, on the structure relaxed from parallel spins. With the two compared states relaxed and with the full k-points, this state lies 4.0 meV per Co below parallel spins. The list leaves out further states, from +28 up."]}}